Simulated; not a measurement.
{"formula": "CsBaMnO4", "space_group": "Pnma", "property": "effective masses", "method": {"name": "r²SCAN+U without spin–orbit coupling or phonons, as the bare bands' conductivity masses, averaged over each edge's carriers at 300 K", "program": "The DFT code and BoltzTraP2 26.3.1"}, "notes": ["A carrier's mass is the harmonic mean over directions.", "The distance to the next band is the least at one k-point, among the states within 0.1 eV of the edge.", "A density-of-states mass is that of one band with both spins which would hold as many carriers.", "The moments are held in their order, which a real crystal may have lost at 300 K. Another order, even of nearly the same energy, can halve or double a heavy mass.", "These masses can depend strongly on the U, and with the same U two codes differed by a quarter in one of our tests. Real carriers in such a crystal may hop as small polarons, which are left out.", "Coordinates of k are in the reciprocal axes of the conventional cell.", "The remaining notes are on the crystal's structure and ground state.", "In our tests on oxides, the gap in r²SCAN with a U missed measured ones by 0.5 eV on average, and was about as often too wide as too narrow.", "r²SCAN+U can choose the wrong magnetic order, or give one to a crystal that really has none."], "caution": "Some of these results are doubtful; see the notes after them.", "structure": {"cell": {"a": 8.113, "b": 5.946, "c": 10.507}, "sites": [["Cs", "4c", 0.1456, 0.25, 0.0837], ["Ba", "4c", 0.0014, 0.25, 0.6898], ["Mn", "4c", 0.2214, 0.25, 0.4129], ["O", "4c", 0.0138, 0.25, 0.4216], ["O", "4c", 0.2933, 0.25, 0.5648], ["O", "8d", 0.2177, 0.5134, 0.836]], "relaxed_in": "r²SCAN+U (U = 1.7 eV on Mn)", "starting_structure": "a guess, made by putting other elements into another crystal's structure, and relaxing or resizing it with learned potentials"}, "values": {"electron_mass_mₑ": 3.5, "electron_masses_by_direction_mₑ": {"along b": 1.6, "along c": 5.2, "along a": 23}, "electron_density_of_states_mass_mₑ": 4.7, "effective_density_of_conduction_states_at_300_K_per_cm3": 2.5e+20, "conduction_bottom_at": "zone-boundary point k = (0, 0.5, 0.5)", "distance_to_the_next_conduction_band_of_its_spin_eV": 0.0, "distance_to_the_conduction_bottom_of_the_other_spin_eV": 0.84, "hole_mass_mₑ": 6.7, "hole_masses_by_direction_mₑ": {"along b": 3.6, "along a": 9.8, "along c": 16}, "hole_density_of_states_mass_mₑ": 7.3, "effective_density_of_valence_states_at_300_K_per_cm3": 4.9e+20, "valence_top_at": "near k = (0.35, 0, 0)", "distance_to_the_next_valence_band_of_its_spin_eV": 0.0, "distance_to_the_valence_top_of_the_other_spin_eV": 1.28}, "ground_state": {"method": "r²SCAN+U", "program": "dft", "energy_above_hull_meV_per_atom": 0, "magnetic_order": "ferromagnetic", "kind_of_order_is_decided_in_this_method": false}, "notes_on_the_results": {"notes": ["Two bands of one spin meet at the conduction bottom, to within 5 meV.", "The remaining notes are on the crystal's structure and ground state.", "The magnetic order is undecided, since the lowest states are too close to rank with confidence.", "The gap depends on the order: in r²SCAN+U and on the same k-points, another state, with opposed spins and no net moment, has a gap that is 0.10 eV wider."], "on_the_method": {"known_error": "We have no test on magnets or on bands as narrow as its electrons' and holes', whose masses depend strongly on the functional and the U, and whose real carriers often hop as small polarons."}}, "run_times": {"this_property": ["r²SCAN+U single point with band energies, 6 runs (28 atoms, 80 k-points, spin-polarised): from 28 s (bands at 30 k-points) to 3.1 min (bands at 190 k-points) on 16 vCPUs, summing to 13 min.", "BoltzTraP2, band interpolation and Boltzmann transport (28 atoms, 20 bands, 425 irreducible k-points): 8 s on 4 vCPUs (Intel Xeon).", "Together these used 3.4 vCPU-hours."]}}